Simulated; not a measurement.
{"formula": "C10H10CaO8S2", "space_group": "P-1", "property": "spin–orbit splittings at the band edges", "method": {"name": "r²SCAN with spin–orbit coupling", "program": "dft", "known_error": "In our tests on 11 semiconductors with no atom heavier than tellurium, r²SCAN's split-off energies were typically 5% under the measured ones (in Carrier and Wei, arXiv:cond-mat/0403409), while its gaps are usually too narrow, and its spin splittings have had only one test against measurement (Sakano et al., arXiv:1205.3005)."}, "notes": ["The bands, and so the gap, were made self-consistent with spin–orbit coupling, with no atom moved.", "The crystal has an inversion, which with time reversal keeps every level twofold, so no band's spins are split.", "Coordinates of k are in the reciprocal axes of the conventional cell.", "The remaining notes are on the crystal's structure and ground state.", "The gap in r²SCAN+rVV10 is typically 20 to 30% too narrow, by our tests."], "structure": {"cell": {"a": 7.77, "b": 8.064, "c": 11.219, "alpha": 73.62, "beta": 82.95, "gamma": 84.25}, "sites": [["Ca", "2i", 0.2263, 0.2418, 0.0031], ["H", "2i", 0.0414, 0.9104, 0.1283], ["H", "2i", 0.0499, 0.7803, 0.6905], ["H", "2i", 0.067, 0.9234, 0.8541], ["H", "2i", 0.1438, 0.7676, 0.3099], ["H", "2i", 0.155, 0.9166, 0.4694], ["H", "2i", 0.3379, 0.5974, 0.8707], ["H", "2i", 0.3624, 0.2944, 0.6878], ["H", "2i", 0.3785, 0.4518, 0.4621], ["H", "2i", 0.4629, 0.2984, 0.3042], ["H", "2i", 0.503, 0.4687, 0.8674], ["C", "2i", 0.0204, 0.4476, 0.3467], ["C", "2i", 0.0297, 0.5405, 0.4363], ["C", "2i", 0.0442, 0.7134, 0.6201], ["C", "2i", 0.0959, 0.7063, 0.4052], ["C", "2i", 0.1031, 0.7901, 0.4949], ["C", "2i", 0.4023, 0.225, 0.618], ["C", "2i", 0.412, 0.3136, 0.4904], ["C", "2i", 0.442, 0.0492, 0.654], ["C", "2i", 0.4608, 0.227, 0.4014], ["C", "2i", 0.4953, 0.9535, 0.5649], ["O", "2i", 0.0161, 0.3055, 0.8585], ["O", "2i", 0.0516, 0.03, 0.1279], ["O", "2i", 0.0736, 0.4058, 0.1246], ["O", "2i", 0.2762, 0.5758, 0.1843], ["O", "2i", 0.2738, 0.8241, 0.8308], ["O", "2i", 0.3654, 0.0743, 0.8802], ["O", "2i", 0.377, 0.475, 0.8858], ["O", "2i", 0.4227, 0.1568, 0.1507], ["S", "2i", 0.0971, 0.536, 0.188], ["S", "2i", 0.4135, 0.9407, 0.8154]], "relaxed_in": "r²SCAN+rVV10", "starting_structure": "a measured one from the Crystallography Open Database"}, "values": {"r²SCAN_gap_without_the_coupling_eV": 3.06, "r²SCAN_gap_with_the_coupling_eV": 3.06, "valence_top_at": "zone-boundary point k = (0, 0, 0.5)", "conduction_bottom_at": "zone-boundary point k = (0, 0, 0.5)", "valence_spin_splitting_meV": 0, "valence_spin_splitting_coefficient_α_eV_Å": 0, "conduction_spin_splitting_meV": 0, "conduction_spin_splitting_coefficient_α_eV_Å": 0}, "ground_state": {"method": "r²SCAN+rVV10", "program": "dft", "energy_above_hull_meV_per_atom": 166, "magnetic_order": "none"}, "notes_on_the_results": {"notes": ["Without the coupling, neither edge is a threefold level that lies clear of the other bands, so no split-off energy is given."]}, "run_times": {"this_property": ["r²SCAN single point, 2 runs (62 atoms): 11 s (18 k-points) and 30 s (72 k-points) on 16 vCPUs (AMD EPYC).", "r²SCAN single point with band energies, 2 runs (62 atoms, 18 k-points): 14 s (bands at 24 k-points) and 39 s (bands at 95 k-points) on 16 vCPUs (AMD EPYC).", "r²SCAN+SOC single point with band energies (62 atoms, 18 k-points, with a search for the band edges over many further k-points): 36 s on 16 vCPUs (AMD EPYC).", "Together these used 35 vCPU-minutes."]}}